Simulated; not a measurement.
{"formula": "NpMo2O6", "space_group": "P4_2/mnm", "property": "plasma frequency and Fermi velocity", "method": {"name": "r²SCAN+U (U = 1 eV on Np and 2.7 eV on Mo)", "program": "The DFT code and BoltzTraP2 26.3.1", "known_error": "In our tests on 28 metals, its plasma frequencies missed the measured ones by 13% in the median and were mostly too high, most of all in the magnets Fe and FeSn, at 1.7 and 2.6 times the measured."}, "notes": ["BoltzTraP2 interpolated the bands from 1470 irreducible k-points. The sums over the Fermi surface are at 300 K, without spin–orbit coupling. The plasma frequency is Drude's, unscreened. All electrons are taken to have one mean free path λ, which isn't calculated. Correlations that make electrons heavier are left out.", "In reality an actinide's 5f bands are much changed by spin–orbit coupling and by correlation, which are left out, so these figures are only a rough guide wherever those bands reach the Fermi level.", "These figures depend on the U, and this method can leave a real Mott insulator metallic.", "These are the figures of the magnetic order that is given, and can change much with that order.", "The remaining notes are on the crystal's structure and ground state.", "The ground state's moments on neptunium are the spins alone, without the orbital moments that spin–orbit coupling brings. The real moments on neptunium, and their order, may be quite different, or they may vanish.", "r²SCAN+U can choose the wrong magnetic order, or give one to a crystal that really has none."], "caution": "Some of these results are doubtful; see the notes after them.", "values": {"plasma_frequency_eV": 1.16, "rms_fermi_velocity_1e5_m_per_s": 1.83, "resistivity_times_mean_free_path_1e-16_ohm_m2": 73.0, "lowest_plasma_frequency_eV": 1.12, "highest_plasma_frequency_eV": 1.25, "resistivity_times_mean_free_path_along_best_axis_1e-16_ohm_m2": 53.9, "resistivity_times_mean_free_path_along_worst_axis_1e-16_ohm_m2": 88.7, "spin_polarisation_of_current_percent": 100}, "structure": {"cell": {"a": 4.846, "c": 9.778}, "sites": [["Np", "2a", 0, 0, 0], ["Mo", "4e", 0, 0, 0.3325], ["O", "4f", 0.3165, 0.3165, 0], ["O", "8j", 0.2991, 0.2991, 0.327]], "relaxed_in": "r²SCAN+U (U = 1 eV on Np and 2.7 eV on Mo)", "starting_structure": "a calculated one from the Alexandria database"}, "ground_state": {"method": "r²SCAN+U", "program": "dft", "energy_above_hull_meV_per_atom": 106, "magnetic_order": "ferromagnetic"}, "notes_on_the_results": {"notes": ["The plasma frequency is 1.12 eV in the ab plane and 1.25 along c, with a root mean square of 1.16.", "The resistivity times λ is 88.7 × 10⁻¹⁶ Ω m² in the ab plane and 53.9 along c, with a harmonic mean of 73.0.", "The mean plasma frequency is 1.16 eV for the majority spin and 0.00 eV for the minority spin, which add in squares. In these sums the two spins have 0.20 and 0.00 states per eV and atom. With one relaxation time, the current's spin polarisation is 100%, in favour of the majority spin.", "In this method it has few carriers, whose number rests on a slight overlap of the bands, so these figures are only rough.", "The remaining notes are on the crystal's structure and ground state.", "A U works against bonds between atoms of Mo or W, and favours moments in their place. In this crystal, atoms of Mo or W have moments, and their polyhedra share edges or faces. Not all such neighbours really bond. But if these do, their moments, their couplings and the gap may be false, and a form with shorter bonds may be more stable. An oxide may also seem much more stable than it is: of 36 with such moments, the U lowered the energy above the hull in 28, and by over 100 meV per atom in 11.", "The crystal comes out as a metal with its U, which suits insulators: a U favours moments, and an order of charges or orbitals that would open a gap can be missed."]}, "run_times": {"this_property": ["r²SCAN+U single point with band energies, 11 runs (18 atoms, 384 k-points, spin-polarised): from 36 s (bands at 42 k-points) to 6.4 min (bands at 594 k-points) on 16 vCPUs, summing to 24 min.", "BoltzTraP2, band interpolation and Boltzmann transport, 5 runs (18 atoms, 4 bands): from 2 s (42 irreducible k-points) to 19 s (1,470 irreducible k-points) on 4 vCPUs (AMD EPYC), summing to 31 s.", "Together these used 6.5 vCPU-hours."]}}